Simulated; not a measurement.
{"formula": "ZrCuAu", "space_group": "I4mm", "property": "magnetic ground state among collinear orders", "method": {"name": "r²SCAN", "program": "dft", "known_error": "On metals with no moment on V to Ni or in an f shell in our tests, it told rightly whether a magnet has a net moment or is an antiferromagnet in 4 of 7, gave moments to 7 of 18 that have no magnetic order, and made weak magnets' moments several times too large. Its competing phases and elements may have used any of our builds. Put on one zero, their energies agreed within 0.13 meV per atom in nine of ten, but about one magnetic run in fifty ended in another state."}, "notes": ["The moments are spins alone, and a site's is that within a sphere whose radius is about 0.4 of its atom's shortest bond.", "The values with spin–orbit coupling rest on a further run, with no atom moved and the spins started along c. All the others leave it out."], "caution": "Some of these results are doubtful; see the notes after them.", "structure": {"cell": {"a": 3.435, "c": 8.697}, "sites": [["Zr", "2a", 0, 0, 0], ["Cu", "2a", 0, 0, 0.3313], ["Au", "2a", 0, 0, 0.6784]], "relaxed_in": "r²SCAN", "starting_structure": "a calculated one from the Open Quantum Materials Database"}, "values": {"magnetic_order": "antiferromagnetic", "kind_of_order_is_decided_in_this_method": false, "net_moment_μB_per_formula_unit": 0.0, "site_moments_μB": {"Zr": [0.24, -0.24]}, "with_spin_orbit": {"sizes_of_spin_moments_μB": {"Zr": 0.24}}, "without_it_on_the_same_k_points": {"sizes_of_spin_moments_μB": {"Zr": 0.25}}, "list_of_orders": [{"order": "parallel spins", "energy_meV_per_magnetic_atom": 0}, {"order": "the ground state's order (spins opposed in all of the Zr–Zr pairs at 4.98 Å)", "energy_meV_per_magnetic_atom": 0.3}, {"order": "no moments", "energy_meV_per_magnetic_atom": 16.3}]}, "ground_state": {"method": "r²SCAN", "program": "dft", "energy_above_hull_meV_per_atom": 61}, "notes_on_the_results": {"notes": ["By their coarse meshes of k-points, the list's energies can be several meV off.", "The magnetic order is undecided, since the lowest states are too close to rank with confidence. One of them has a net moment of 0.4 μB per formula unit, and the values are for another. Spins are parallel out to 4.86 Å, and opposed in all of the Zr–Zr pairs at 4.98 Å and in none at 6.87 Å. The spins form alternating (001) layers, 4.3 Å apart. DFT often gives a metal weak moments that the real one lacks, so this one's may not be real.", "This is the lowest state found from six collinear starts. The list's distances and energies, per Zr, are from rougher runs with fewer k-points, on the structure relaxed from parallel spins. With the full k-points, and relaxed only where that promised a gain, this state lies 0.5 meV per Zr below parallel spins. Relaxing this order promised next to no gain, so its structure is the one to which the parallel start relaxed."]}}